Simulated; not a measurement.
{"step": "NiCl2* + Si* → NiCl* + SiCl*", "face": "NiSi(111)", "about": "Part of a network of reactions for the thermal atomic layer deposition of NiSi on itself. The slab was cut from the crystal at rev-vdW-DF2's lattice (a = 5.156, b = 3.364, c = 5.600 Å), and is 8.2 Å thick, with its lowest 57% of atoms held and Ni and Si outermost. In rev-vdW-DF2 it had the lowest surface energy, by only 1 to 3%, of 39 endings of 9 low-index faces that aren't polar, each in its smallest cell, at chemical potentials midway between those of the film's equilibria with its two neighbouring solids. In rev-vdW-DF2's tests of this slab with Cl, CO and an adatom, a finer k-mesh than the energies' moved an energy of adsorption by up to 0.01 eV (0.8%), a wider cell (where the site was the same) by 0.009 eV (0.7%), and more held layers by 0.03 eV (2.3%), where the percentages are of those energies' mean size.", "method": "Plane-wave PAW DFT in our DFT code. rev-vdW-DF2 made the structures and vibrations, from starts that learned potentials proposed, and r²SCAN+rVV10, optB88-vdW and RPBE are single points on those structures. optB88-vdW is close kin to rev-vdW-DF2, so their agreement shows little, and RPBE has no dispersion, so it binds large fragments too weakly. A star marks what is adsorbed. Each fragment is alone in its cell on a clean face, where a film that grows is crowded and rough. Energies are electronic, with no zero-point energy unless they say so. The slab is Ni42Si48, with its lowest 51 atoms held, in a cell of 1.16 nm² by 25 Å, with a dipole correction. Its k-mesh is 2×2 shifted for structures and 3×3 shifted for energies, which are extrapolated from a Gaussian smearing of 0.2 eV. Each energy had a search for lower electronic states. rev-vdW-DF2's also tested for a magnet, and the other methods have spin only where it found one. Wavenumbers are with the slab held still, so by the reduced mass the stretch of a bond to one of its atoms is too low, by up to about half where that atom is much the lighter. Reactants and products are each at their lowest found, and apart, from runs that aren't among those timed here. For a metal complex that any cycle doses, a whole silane, H2, O2, O3 and N2O, that is only among the forms in which it lands from the gas. Atoms count as bonded within 1.22 times the sum of their covalent radii plus 0.1 Å, and hollows of different stacking aren't told apart.", "search": "The learned potential PET-MAD began 18 scans and 40 guesses with the bonds half made, and refined the lowest, which it also tried at 24 other places. Another learned potential climbed from 32 copies of the lowest tops. DFT tried 3 of the lowest paths, and a lower one may exist. Moves between sites and conformers are taken to be faster than the step. One calculator jumped between all these structures, which is the likely cause of any warning on its trajectory's energy.", "known_errors": ["Against 15 barriers of small molecules on Ru, Rh, Ir and NiAl, derived from measurements (three are those of functionals that match molecular beams, one of them RPBE), the mean absolute error was 0.41 eV (46% of the mean size) in rev-vdW-DF2, 0.50 (55%) in r²SCAN+rVV10, 0.35 (39%) in optB88-vdW and 0.16 (18%) in RPBE. On average rev-vdW-DF2 put the 7 from the gas 0.56 eV (77%) too low, the 5 splittings on the surface 0.29 eV (31%) too low and the 3 recombinations 0.28 eV (22%) too high. In rev-vdW-DF2, 29 differences between them of over 0.2 eV (0.87 on average) were 58% off, and 86% had the right sign. So rev-vdW-DF2 missed our pass mark (0.2 eV and 25%, with differences under 50% off and 85% right in sign). RPBE met it. Trends between faces are barely tested. No measured case had a halogen, a precursor or a large ligand, or was on Mo or a silicide.", "In all 26 whole reactions that were checked against tabulated enthalpies (of metal halides, carbonyls and RuO₄), all four methods put the way from the gaseous precursor to the film too far uphill, by a mean 1.6 to 1.9 eV a molecule (47% to 57% of the mean size). Their spread doesn't show this error, and how it's shared among the steps is unknown.", "A random 162 steps were searched again on PET-MAD alone, about three times as hard and from another seed. In rev-vdW-DF2 its top was over 0.1 eV lower (about 14% of a typical barrier) in 24, and that much higher in 11. Only 10 of the lower ones were converged saddles that lead to the products, and those were at most 0.5 eV lower.", "As a test of the program alone, VASP made r²SCAN+rVV10 single points on the same structures for 1099 steps of smaller fragments without spin. Its barriers differed from our DFT code's by a mean 0.004 eV (0.6% of their mean size), and by at most 0.03."], "outcome": "The top is a saddle that was converged on DFT's forces, with a negative curvature along its mode. DFT relaxations from its two sides gave the structures before and after it. Those could stop at 0.05 eV/Å, so either may be a shelf and no true minimum.", "top_above_the_reactants_eV": {"rev-vdW-DF2": 0.55, "r²SCAN+rVV10": 0.68, "optB88-vdW": 0.5, "RPBE": 0.49, "range": "0.19 eV, 34% of their mean size (0.18 eV without RPBE)"}, "reaction_energy_eV": {"rev-vdW-DF2": -0.37, "r²SCAN+rVV10": -0.35, "optB88-vdW": -0.39, "RPBE": -0.55, "range": "0.20 eV, 48% of their mean size (0.04 eV without RPBE)", "signs": "agree"}, "rates": {"about": "By transition-state theory, at kT/h over the highest in free energy of the top and the two sides, with no tunnelling, diffusion or count of equivalent paths. Where two fragments meet, a constant is per site, and is to be multiplied by both coverages. The adsorbate's atoms vibrate harmonically on a rigid slab, with imaginary modes and those under 50 cm⁻¹ raised to that, which understates the entropy of what is loosely bound.", "°C": [200, 300, 400], "forward": {"rev-vdW-DF2_zero_point_change_to_the_top_eV": -0.02, "rev-vdW-DF2_prefactor_over_the_top_at_300_°C_per_s": "5.6e+12", "log10_rate_constant_per_s": {"rev-vdW-DF2": [7.1, 8.1, 8.8], "r²SCAN+rVV10": [5.6, 6.9, 7.8], "optB88-vdW": [7.5, 8.5, 9.1], "RPBE": [7.7, 8.6, 9.2], "range": [2.1, 1.7, 1.4], "range_without_RPBE": [1.9, 1.6, 1.3]}}, "backward": {"rev-vdW-DF2_zero_point_change_to_the_top_eV": -0.03, "rev-vdW-DF2_prefactor_over_the_top_at_300_°C_per_s": "5.0e+12", "log10_rate_constant_per_s": {"rev-vdW-DF2": [3.2, 4.9, 6.1], "r²SCAN+rVV10": [1.9, 3.8, 5.2], "optB88-vdW": [3.4, 5.0, 6.2], "RPBE": [1.8, 3.7, 5.1], "range": [1.6, 1.3, 1.1], "range_without_RPBE": [1.5, 1.2, 1.0]}}}, "in_rev-vdW-DF2": {"apart": {"NiCl2*": "Ni to 2 Ni and 3 Si; Cl to 1 Ni; Cl to 1 Si", "Si*": "Si to 2 Ni and 3 Si", "NiCl*": "Ni to 2 Ni and 3 Si; Cl to 1 Si", "SiCl*": "Si to 2 Ni and 3 Si"}, "along_the_path": {"before": {"eV_against_the_top_on_the_structures_mesh": -0.34, "parting_Ni1–Cl2_Å": 2.31, "forming_Cl2–Si4_Å": 3.42, "bonded": "Ni to 2 Ni and 3 Si; Cl to 1 Si (×2); Si to 2 Ni and 3 Si"}, "top": {"eV_against_the_top_on_the_structures_mesh": 0.0, "parting_Ni1–Cl2_Å": 2.59, "forming_Cl2–Si4_Å": 2.42, "bonded": "Ni to 1 Ni and 3 Si; Cl to 1 Si; Si to 2 Ni and 3 Si"}, "after": {"eV_against_the_top_on_the_structures_mesh": -0.53, "parting_Ni1–Cl2_Å": 4.36, "forming_Cl2–Si4_Å": 2.1, "bonded": "Ni to 2 Ni and 3 Si; Cl to 1 Si; Si to 2 Ni and 3 Si"}}, "at_the_top": {"bonds_to_the_slab_Å": {"Ni1–Si(s)": [2.15, 2.23, 2.44], "Ni1–Ni(s)": [2.68], "Cl3–Si(s)": [2.23], "Si4–Si(s)": [2.38, 2.4, 2.6], "Si4–Ni(s)": [2.5, 2.72]}, "own_bonds_Å": {"Ni1–Cl2": 2.59, "Ni1–Cl3": 2.31, "Cl2–Si4": 2.42}, "bader_charge_e": -1.0, "bader_charges_e": {"Ni1": -0.12, "Cl2": -0.59, "Cl3": -0.64, "Si4": 0.35}, "work_function_eV": {"clean": 4.92, "with_it": 5.14}, "d_band_centre_of_the_bonded_atoms_when_clean_eV": -2.14, "largest_move_of_a_slab_atom_Å": 0.43, "wavenumbers_cm-1": "126i 71 77 92 130 143 179 198 217 252 292 293", "structure_Å": "Ni1 0.00 0.00 1.00; Cl2 -1.27 -1.92 2.20; Cl3 1.07 1.65 2.22; Si4 -2.00 -3.71 0.74; Ni(s) 0.29 0.59 -1.60; Si(s) -1.66 0.82 -0.26; Si(s) 0.29 -1.54 -0.47; Si(s) 1.64 1.54 0.07; Ni(s) -0.87 -3.15 -1.43; Si(s) -2.93 -2.09 -0.76; Si(s) -3.22 -5.81 -0.20; Ni(s) -4.56 -3.85 -0.18; Si(s) 0.03 -4.78 0.08"}}, "run_times": ["a search for a fragment's poses with the learned potential PET-MAD (93 atoms): 832 s on 16 vCPUs (AMD EPYC).", "a search for a step's saddles with the learned potential PET-MAD (94 atoms): 621 s on 16 vCPUs (AMD EPYC).", "rev-vdW-DF2 search for a saddle and its ends in our DFT code, with the learned potential PET-MAD choosing the steps (94 atoms): 978 s on 16 vCPUs (AMD EPYC).", "rev-vdW-DF2 relaxation of a slab in our DFT code (90 atoms): 40 s on 16 vCPUs (AMD EPYC).", "rev-vdW-DF2 single point on a slab in our DFT code, with a search for lower electronic states, 3 runs (90 to 94 atoms): 27 to 392 s each on 16 vCPUs (AMD EPYC).", "r²SCAN+rVV10 single point on a slab in our DFT code, with a search for lower electronic states, 2 runs (90 to 94 atoms): 126 to 204 s each on 16 vCPUs (AMD EPYC).", "optB88-vdW single point on a slab in our DFT code, with a search for lower electronic states, 2 runs (90 to 94 atoms): 44 to 63 s each on 16 vCPUs (AMD EPYC).", "RPBE single point on a slab in our DFT code, with a search for lower electronic states, 2 runs (90 to 94 atoms): 29 to 49 s each on 16 vCPUs (AMD EPYC).", "searches for saddles and their ends with a learned potential, and not DFT (94 atoms): 10 s on one shared H100.", "rev-vdW-DF2 force constants of an adsorbate by finite differences in our DFT code (94 atoms): 391 s on 16 vCPUs (AMD EPYC)."]}